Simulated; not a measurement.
{"formula": "Ti6Sn2Si", "space_group": "P-62m", "property": "Mössbauer parameters", "of": {"nucleus": "119Sn"}, "method": {"name": "r²SCAN", "program": "dft", "known_error": "In our tests its isomer shifts missed 27 measured ones by 0.12 mm/s on average, and its splittings were typically a quarter off, and too large for tin(II)."}, "notes": ["The parameters are for atoms at rest. Velocities are for the γ ray of 23.87 keV. The splitting has the sign of eQVzz, for the excited level's tabulated quadrupole moment Q of −132 mb (Stone, IAEA, INDC(NDS)-0833, 2021).", "The isomer shift is against CaSnO₃ or SnO₂, from the density at the nucleus by a straight line that is fitted to the measured shifts of 27 sites. How well it ranks similar crystals hasn't been tested.", "Spin–orbit coupling is left out, which can move the gradients at and beside Sn. In our tests it moved some heavy elements' by next to nothing, and Bi's in Bi₂Se₃ by over half."], "values": {"sites": {"Sn": {"isomer_shift_mm_per_s": 1.73, "quadrupole_splitting_mm_per_s": -1.2, "Vzz_1e21_V_per_m2": 14.5, "asymmetry": 0, "Vzz_axis": "along c"}}}, "structure": {"cell": {"a": 7.176, "c": 3.608}, "sites": [["Ti", "3f", 0.2395, 0, 0], ["Ti", "3g", 0.6195, 0, 0.5], ["Sn", "2c", "1/3", "2/3", 0], ["Si", "1b", 0, 0, 0.5]], "relaxed_in": "r²SCAN", "starting_structure": "a calculated one from the Open Quantum Materials Database"}, "ground_state": {"method": "r²SCAN", "program": "dft", "energy_above_hull_meV_per_atom": 7, "magnetic_order": "none"}, "notes_on_the_results": {"notes": ["By Löwdin's projections, Sn's valence shell holds 1.40 s and 3.36 p electrons, of which the p orbital along the axis of Vzz holds 1.01 electrons, and the two across it 1.18 each on average. These counts move charge from anions to cations, so they compare only between sites with like neighbours, and to about 0.03 electron. In our tests an imbalance of under 0.2 electron followed the gradient poorly. In a few test crystals an s electron was worth about +3.6 mm/s of shift, and a p electron −0.4."]}, "run_times": {"this_property": ["r²SCAN single point with electric field gradients (9 atoms, 3,312 k-points): 22 s on 16 vCPUs (AMD EPYC).", "r²SCAN single point with electric field gradients (9 atoms, 1,458 k-points): 27 s on 4 vCPUs (AMD EPYC).", "r²SCAN single point (9 atoms, 686 k-points): 25 s on 4 vCPUs (AMD EPYC).", "Together these used 9.3 vCPU-minutes."]}}